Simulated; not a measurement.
{"formula": "MgZnSe2", "space_group": "Pmn2_1", "property": "point defect", "of": {"defect": "interstitial H"}, "method": {"name": "HSE06 supercell at one k-point, with the atoms held where r²SCAN+rVV10 left them after a search in PBEsol, and corrected for its size", "program": "VASP 6.6.1, with our DFT code for the band gap and the permittivities, and pydefect 0.10.1 for the correction", "known_error": "Hydrogen's levels were 0.09 eV from measured ones on average in eight semiconductors."}, "notes": ["Charges from +1 to −1 were calculated, in a supercell of 48 atoms whose images lie 10.0 Å apart. There, at one mean-value k-point, away from Γ, VASP relaxed twelve defect structures with PBEsol, and then, with r²SCAN+rVV10, the best at each charge that the defect held. A relaxation stops, often at its first step in the second functional, once it is predicted to gain under 4 meV more in the first or 8 meV in the second, and that gain is counted. One that runs out of steps may have up to 50 meV left. The size correction (after Kumagai and Oba) uses a static permittivity of 7.8 to 8.0 by axis.", "Only its likeliest places were calculated, so a lower one may have been missed. Only the nearest neighbours are listed, so longer bonds may be left out.", "The remaining notes are on the crystal's structure and ground state.", "The gap in r²SCAN+rVV10 is typically 20 to 30% too narrow, by our tests."], "caution": "Some of these results are doubtful; see the notes after them.", "structure": {"cell": {"a": 4.08, "b": 8.203, "c": 5.783}, "sites": [["Mg", "2a", 0, 0.1315, 0], ["Zn", "2a", 0, 0.6188, 0.004], ["Se", "2a", 0, 0.3832, 0.264], ["Se", "2a", 0, 0.8679, 0.2374]], "relaxed_in": "r²SCAN+rVV10", "starting_structure": "a calculated one from the Alexandria database"}, "values": {"host_band_gap_eV": 2.98, "stable_charges": [1, -1], "transition_levels": [{"charges": "+1/-1", "above_valence_band_eV": 1.73, "below_conduction_band_eV": 1.25}]}, "ground_state": {"method": "r²SCAN+rVV10", "program": "our DFT code", "energy_above_hull_meV_per_atom": 25, "magnetic_order": "none"}, "notes_on_the_results": {"notes": ["VASP then ran HSE06 on four of the defect's structures and on the perfect cell, with the atoms held. Those are the states that were stable in r²SCAN or might become so, and the hybrid hasn't tested any other charge. The valence-band top is the perfect cell's highest level, moved by r²SCAN's step from its k-point to the true top, and the gap of 3.0 eV is HSE06's by our DFT code.", "As the Fermi level rises through the gap, the defect's charge goes from +1 to −1. (+1/−1) lies 1.73 eV above the valence-band top and 1.25 eV below the conduction-band bottom. It takes more than one electron at once (negative U), and there the charge 0 lies 0.68 eV higher.", "Counting from the valence-band top, the study from r²SCAN+rVV10's energies, in the same gap, has (+1/−1) at 1.64 eV.", "At a charge of +1, it has 1 Se at 1.49 Å, and one Zn atom has moved 0.7 Å away from it. At a charge of −1, it has 3 Mg at 1.97 to 2.05 Å.", "HSE06 often makes so wide a gap too narrow, by a few tenths of an eV or, in the widest, by over 2 eV, so levels may lie further from one edge or both than is given, and one just inside the true gap may be missed.", "Another form of this crystal is 1 meV per atom lower, so this one may be unstable to a distortion that this supercell can't hold."]}, "run_times": {"this_property": ["Our DFT code, r²SCAN single point, 2 runs (8 atoms): 10 s (48 k-points) and 13 s (210 k-points) on 4 vCPUs.", "Our DFT code, r²SCAN single point with band energies, 3 runs (8 atoms): from 6 s (48 k-points, bands at 4 k-points) to 13 s (48 k-points, bands at 87 k-points) on 4 vCPUs (AMD EPYC), summing to 26 s.", "Our DFT code, HSE06 single point (8 atoms, 64 k-points): 44 s on 16 vCPUs (Intel Xeon).", "Our DFT code, r²SCAN DFPT Γ-point phonons, permittivity and Born charges with their ground state (8 atoms, 80 k-points, 350-point k-mesh for the density and further k-points of its own for the field's response): 2.2 min on 4 vCPUs (AMD EPYC 9R45).", "pydefect, finite-size charge corrections, 19 runs: 2 to 3 s each on 4 vCPUs, summing to 43 s.", "Its runs, timed or not, include those on the perfect crystal, and the semilocal search for the defect's structures."]}}